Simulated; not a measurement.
{"formula": "RhAsO4", "space_group": "I4_1md", "property": "Bader charges", "method": {"name": "r²SCAN, with Bader's analysis of the density", "program": "our DFT code", "known_error": "In our tests on over 100 crystals, our DFT code's and VASP's mean charges of an element differed by 0.01 e in the median, and by about 0.3 e at most, in perchlorates, where our DFT code's match a calculation with all the electrons."}, "notes": ["Sites are numbered by element in the order of the structure's list, and are given only where an element's atoms differ by 0.05 e or more.", "A Bader charge is not an oxidation state: in a salt it's usually smaller, and in an alloy it also counts how the atoms share the space.", "Our own script averages the atoms' charges, and gives any maximum of the density on a bond between two like atoms of a non-metal or metalloid to those atoms."], "caution": "The crystal's structure or ground state is in some doubt; see the notes after the results.", "structure": {"cell": {"a": 6.349, "c": 5.949}, "sites": [["Rh", "4a", 0, 0, 0], ["As", "4a", 0, 0, 0.4879], ["O", "8b", 0, 0.1876, 0.2619], ["O", "8b", 0, 0.1899, 0.7242]], "relaxed_in": "r²SCAN", "starting_structure": "a calculated one from the Materials Project"}, "values": {"mean_charges_e": {"Rh": 1.52, "As": 2.78, "O": -1.08}, "charges_of_unlike_sites_e": {"O1": -1.04, "O2": -1.11}, "mean_basin_volumes_Å3": {"Rh": 11.4, "As": 6.4, "O": 10.5}}, "ground_state": {"method": "r²SCAN", "program": "our DFT code", "energy_above_hull_meV_per_atom": 0, "magnetic_order": "none"}, "notes_on_the_results": {"notes": ["The remaining notes are on the crystal's structure and ground state.", "In r²SCAN, a gap as narrow as this crystal's is often half the real one, or less."]}, "run_times": {"this_property": ["Our DFT code, r²SCAN single point with Bader charges (12 atoms, 7×7×7 k-mesh): 17 s on 4 vCPUs (AMD EPYC)."]}}